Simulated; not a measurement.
{"step": "CH3CC* → CH2CC* + H*", "face": "CoSi₂(111)", "about": "Part of a network of reactions for the thermal atomic layer deposition of CoSi2 on itself. The slab was cut from the crystal at rev-vdW-DF2's lattice (a = 5.349 Å), and is 10.7 Å thick, with its lowest 50% of atoms held and Si outermost. In rev-vdW-DF2 it had the lowest surface energy of 18 endings of 9 low-index faces that aren't polar, each in its smallest cell, at chemical potentials midway between those of the film's equilibria with its two neighbouring solids. In rev-vdW-DF2's tests of this slab with Cl, CO and an adatom, a finer k-mesh than the energies' moved an energy of adsorption by up to 0.02 eV (1.6%), a wider cell (where the site was the same) by 0.01 eV (1.2%), and more held layers by 0.09 eV (7.5%), where the percentages are of those energies' mean size.", "method": "Plane-wave PAW DFT in our DFT code. rev-vdW-DF2 made the structures and vibrations, from starts that learned potentials proposed, and r²SCAN+rVV10, optB88-vdW and RPBE are single points on those structures. optB88-vdW is close kin to rev-vdW-DF2, so their agreement shows little, and RPBE has no dispersion, so it binds large fragments too weakly. A star marks what is adsorbed. Each fragment is alone in its cell on a clean face, where a film that grows is crowded and rough. Energies are electronic, with no zero-point energy unless they say so. The slab is Co36Si72, with its lowest 54 atoms held, in a cell of 1.12 nm² by 27.5 Å, with a dipole correction. Its k-mesh is 2×2 shifted for structures and 3×3 shifted for energies, which are extrapolated from a Gaussian smearing of 0.2 eV. Each energy had a search for lower electronic states. rev-vdW-DF2's also tested for a magnet, and the other methods have spin only where it found one. Wavenumbers are with the slab held still, so by the reduced mass the stretch of a bond to one of its atoms is too low, by up to about half where that atom is much the lighter. Reactants and products are each at their lowest found, and apart, from runs that aren't among those timed here. Atoms count as bonded within 1.22 times the sum of their covalent radii plus 0.1 Å, and hollows of different stacking aren't told apart.", "search": "The learned potential PET-MAD began 18 scans and 40 guesses with the bonds half made, and refined the lowest, which it also tried at 24 other places. Another learned potential climbed from 32 copies of the lowest tops. DFT tried 3 of the lowest paths, and a lower one may exist. Moves between sites and conformers are taken to be faster than the step. One calculator jumped between all these structures, which is the likely cause of any warning on its trajectory's energy.", "known_errors": ["Against 15 barriers of small molecules on Ru, Rh, Ir and NiAl, derived from measurements (three are those of functionals that match molecular beams, one of them RPBE), the mean absolute error was 0.41 eV (46% of the mean size) in rev-vdW-DF2, 0.50 (55%) in r²SCAN+rVV10, 0.35 (39%) in optB88-vdW and 0.16 (18%) in RPBE. On average rev-vdW-DF2 put the 7 from the gas 0.56 eV (77%) too low, the 5 splittings on the surface 0.29 eV (31%) too low and the 3 recombinations 0.28 eV (22%) too high. In rev-vdW-DF2, 29 differences between them of over 0.2 eV (0.87 on average) were 58% off, and 86% had the right sign. So rev-vdW-DF2 missed our pass mark (0.2 eV and 25%, with differences under 50% off and 85% right in sign). RPBE met it. Trends between faces are barely tested. No measured case had a halogen, a precursor or a large ligand, or was on Mo or a silicide.", "A random 162 steps were searched again on PET-MAD alone, about three times as hard and from another seed. In rev-vdW-DF2 its top was over 0.1 eV lower (about 14% of a typical barrier) in 24, and that much higher in 11. Only 10 of the lower ones were converged saddles that lead to the products, and those were at most 0.5 eV lower.", "As a test of the program alone, VASP made r²SCAN+rVV10 single points on the same structures for 1099 steps of smaller fragments without spin. Its barriers differed from our DFT code's by a mean 0.004 eV (0.6% of their mean size), and by at most 0.03."], "outcome": "The top is a saddle that was converged on DFT's forces, with a negative curvature along its mode. DFT relaxations from its two sides gave the structures before and after it. Those could stop at 0.05 eV/Å, so either may be a shelf and no true minimum.", "top_above_the_reactants_eV": {"rev-vdW-DF2": 1.53, "r²SCAN+rVV10": 1.68, "optB88-vdW": 1.52, "RPBE": 1.59, "range": "0.16 eV, 10% of their mean size (0.16 eV without RPBE)"}, "reaction_energy_eV": {"rev-vdW-DF2": 0.46, "r²SCAN+rVV10": 0.27, "optB88-vdW": 0.49, "RPBE": 0.52, "range": "0.25 eV, 57% of their mean size (0.22 eV without RPBE)", "signs": "agree"}, "rates": {"about": "By transition-state theory, at kT/h over the highest in free energy of the top and the two sides, with no tunnelling, diffusion or count of equivalent paths. Where two fragments meet, a constant is per site, and is to be multiplied by both coverages. The adsorbate's atoms vibrate harmonically on a rigid slab, with imaginary modes and those under 50 cm⁻¹ raised to that, which understates the entropy of what is loosely bound.", "°C": [200, 300, 400], "forward": {"rev-vdW-DF2_zero_point_change_to_the_top_eV": -0.18, "rev-vdW-DF2_prefactor_over_the_top_at_300_°C_per_s": "2.3e+12", "log10_rate_constant_per_s": {"rev-vdW-DF2": [-2.1, 0.5, 2.3], "r²SCAN+rVV10": [-3.7, -0.9, 1.1], "optB88-vdW": [-2.0, 0.6, 2.4], "RPBE": [-2.7, 0.0, 1.8], "range": [1.7, 1.5, 1.3], "range_without_RPBE": [1.7, 1.5, 1.3]}}, "backward": {"rev-vdW-DF2_zero_point_change_to_the_top_eV": -0.05, "rev-vdW-DF2_prefactor_over_the_top_at_300_°C_per_s": "4.7e+12", "log10_rate_constant_per_s": {"rev-vdW-DF2": [1.8, 3.7, 5.1], "r²SCAN+rVV10": [-1.9, 0.7, 2.5], "optB88-vdW": [2.3, 4.1, 5.4], "RPBE": [1.8, 3.7, 5.1], "range": [4.2, 3.4, 2.9], "range_without_RPBE": [4.2, 3.4, 2.9]}}}, "in_rev-vdW-DF2": {"apart": {"CH3CC*": "C to 1 Co and 1 Si (×2)", "CH2CC*": "C to 1 Co and 1 Si (×2); C to 1 Si", "H*": "H to 1 Co and 1 Si"}, "along_the_path": {"before": {"eV_against_the_top_on_the_structures_mesh": -1.24, "parting_C3–H5_Å": 1.1, "bonded": "C to 1 Co and 2 Si; C to 1 Si"}, "top": {"eV_against_the_top_on_the_structures_mesh": 0.0, "parting_C3–H5_Å": 1.83, "bonded": "C to 1 Co and 2 Si; C to 1 Si; H to 1 Si"}, "after": {"eV_against_the_top_on_the_structures_mesh": -0.27, "parting_C3–H5_Å": 3.84, "bonded": "C to 1 Co and 1 Si; C to 1 Si; H to 1 Si"}}, "at_the_top": {"bonds_to_the_slab_Å": {"C1–Co(s)": [1.87], "C1–Si(s)": [1.87, 2.39], "C2–Si(s)": [1.94], "H5–Si(s)": [1.6]}, "own_bonds_Å": {"C1–C2": 1.39, "C2–C3": 1.38, "C3–H4": 1.09, "C3–H6": 1.09}, "bader_charge_e": -1.82, "bader_charges_e": {"C1": -0.92, "C2": -0.55, "C3": -0.03, "H4": 0.06, "H5": -0.43, "H6": 0.06}, "work_function_eV": {"clean": 5.15, "with_it": 4.75}, "d_band_centre_of_the_bonded_atoms_when_clean_eV": -1.26, "largest_move_of_a_slab_atom_Å": 0.2, "wavenumbers_cm-1": "545i 177 221 301 378 392 480 505 561 751 869 1014 1112 1313 1411 1544 3023 3119", "structure_Å": "C1 0.00 0.00 0.98; C2 1.01 -0.68 1.63; C3 0.96 -1.66 2.61; H4 1.87 -2.15 2.95; H5 0.47 -3.09 1.57; H6 0.06 -1.76 3.23; Co(s) 0.31 0.87 -0.65; Si(s) -1.66 -0.33 0.18; Si(s) 2.20 -0.37 0.14; Si(s) 0.33 -3.54 0.04"}}, "run_times": ["a search for a fragment's poses with the learned potential PET-MAD (114 atoms): 709 s on 16 vCPUs (AMD EPYC).", "a search for a step's saddles with the learned potential PET-MAD (114 atoms): 1,119 s on 16 vCPUs (AMD EPYC).", "rev-vdW-DF2 search for a saddle and its ends in our DFT code, with the learned potential PET-MAD choosing the steps (114 atoms): 1,330 s on 16 vCPUs (AMD EPYC).", "rev-vdW-DF2 relaxation of a slab in our DFT code (108 atoms): 32 s on 16 vCPUs (AMD EPYC).", "rev-vdW-DF2 single point on a slab in our DFT code, with a search for lower electronic states, 3 runs (108 to 114 atoms): 19 to 431 s each on 16 vCPUs (AMD EPYC).", "r²SCAN+rVV10 single point on a slab in our DFT code, with a search for lower electronic states, 2 runs (108 to 114 atoms): 115 to 223 s each on 16 vCPUs (AMD EPYC).", "optB88-vdW single point on a slab in our DFT code, with a search for lower electronic states, 2 runs (108 to 114 atoms): 45 to 117 s each on 16 vCPUs (AMD EPYC).", "RPBE single point on a slab in our DFT code, with a search for lower electronic states, 2 runs (108 to 114 atoms): 34 to 65 s each on 16 vCPUs (AMD EPYC).", "searches for saddles and their ends with a learned potential, and not DFT (114 atoms): 11 s on one shared H100.", "rev-vdW-DF2 force constants of an adsorbate by finite differences in our DFT code (114 atoms): 1,012 s on 16 vCPUs (AMD EPYC)."]}